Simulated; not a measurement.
{"formula": "Sr4Bi2S", "space_group": "Cmce", "property": "orbital make-up of the electronic states", "method": {"name": "r²SCAN+rVV10, with Löwdin's projections of the states", "program": "our DFT code", "known_error": "In our tests on 61 crystals, our DFT code and VASP agreed within 0.05 eV on a centre and 1 point on a share nine times in ten, but another choice of orbitals often changes a share by 10 to 60% of itself, and typically moves a centre by 0.1 eV, or by 0.3 for an early metal's d and 0.7 for a metal's p."}, "notes": ["Our DFT code projects the states on free atoms' orbitals, made orthogonal by Löwdin's method, and our own script averages over energy, so counts and shares are approximate.", "A shell's centre is the mean energy of the middle 80% of its filled states, over all its element's atoms, and its marks are the means around their 10% and 90% points. Its count includes its share of the bonds, so a formally empty shell has one too.", "Energies are from the valence-band top, and states are counted down to −17 eV. A shell may have gaps between its marks, so its centre is a mean and needn't be a level. Weight in a distant band can pull a mark far out, and the centre too.", "The shares of the highest filled and the lowest empty state are means over any states that are degenerate with them. Those within 0.3 eV can differ, since a flatter band nearby can outweigh that state.", "The empty d shell of Sr is projected on for the shares, and not for the counts.", "The d shell of Sr is wide enough to take in part of the neighbours' states, so its weight in the filled states can be too high.", "These states are calculated without spin–orbit coupling, which would split Bi 6p, and could mix or swap the make-up of the band edges.", "The remaining notes are on the crystal's structure and ground state.", "The ground state's two gaps alone don't show whether spin–orbit coupling has inverted the bands.", "Without spin–orbit coupling, the gap in r²SCAN+rVV10 of a compound of Pb, Bi or Po can be far wider than the real one, as it is in PbTe and Bi₂Te₃.", "With spin–orbit coupling a gap in r²SCAN+rVV10 is usually too narrow, unless the bands are inverted, so it needn't be nearer the real one than the gap without."], "caution": "Some of these results are doubtful; see the notes after them.", "structure": {"cell": {"a": 7.555, "b": 16.947, "c": 8.195}, "sites": [["Sr", "8e", 0.25, 0.0196, 0.25], ["Sr", "8f", 0, 0.1776, 0.9238], ["Bi", "8f", 0, 0.1327, 0.5249], ["S", "4a", 0, 0, 0]], "relaxed_in": "r²SCAN+rVV10", "starting_structure": "a calculated one from the Alexandria database"}, "values": {"filled_shells": {"Bi 6s": {"electrons_per_atom": 1.8, "centre_eV": -9.61, "lower_mark_eV": -9.7, "upper_mark_eV": -9.5}, "Bi 6p": {"electrons_per_atom": 4.9, "centre_eV": -1.03, "lower_mark_eV": -1.8, "upper_mark_eV": -0.3}, "S 3p": {"electrons_per_atom": 5.4, "centre_eV": -3.53, "lower_mark_eV": -4.0, "upper_mark_eV": -2.5}}, "shares_within_0.3_eV_of_the_valence_band_top_percent": {"Bi 6p": 73, "Sr 4d": 20, "S 3p": 2, "the rest": 4}, "shares_within_0.3_eV_of_the_conduction_band_bottom_percent": {"Sr 4d": 27, "Bi 6s": 15, "Bi 6p": 9, "S 3p": 1, "the rest": 49}, "shares_of_the_highest_filled_state_percent": {"Bi 6p": 70, "Sr 4d": 24, "S 3p": 4, "Bi 6s": 1, "the rest": 2}, "shares_of_the_lowest_empty_state_percent": {"Bi 6s": 20, "Sr 4d": 17, "Bi 6p": 3, "the rest": 60}}, "ground_state": {"method": "r²SCAN+rVV10", "program": "our DFT code", "energy_above_hull_meV_per_atom": 58, "magnetic_order": "none"}, "notes_on_the_results": {"notes": ["The rest of the states lies in shells that aren't named, such as most elements' outer s, or in no orbital, as between the atoms. At the conduction-band bottom it is so large that the named shells are a poor description. Most metals' empty p shells aren't projected on, so their neighbours' counts and shares take in part of that weight."]}, "run_times": {"this_property": ["Our DFT code, r²SCAN+rVV10 single point with density of states, 2 runs (14 atoms, 100 k-points, 448-point k-mesh for the density of states): 38 to 40 s each on 16 vCPUs (AMD EPYC).", "Of these, the runs added for the analysis of the shells (methods run: r²SCAN+rVV10) used 11 vCPU-minutes.", "Of these, the runs added for the analysis of the band edges (methods run: r²SCAN+rVV10) used 10 vCPU-minutes.", "A calculation may also rest on runs that weren't added for it."]}}